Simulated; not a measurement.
{"formula": "BiMnIn2S6", "space_group": "P2_1/m", "property": "lattice thermal conductivity", "of": {"temperature_K": 300}, "method": {"name": "the phonons' Boltzmann equation with three-phonon, four-phonon and isotope scattering but none by spins, and wave-like tunnelling between branches, on forces from r²SCAN+rVV10", "program": "The DFT code, phono3py 4.13 and FourPhonon 1.3, with our own scripts for the force constants and the isotopes' scattering", "known_error": "In our test of r²SCAN+rVV10 near 300 K on 14 crystals of layers or chains, and none of molecules, it was typically a factor of 1.4 from the measured value, and mostly too high. None of those was a metal or a magnet, or held hydrogen. Our tests used an earlier version of our scripts."}, "notes": ["The crystal is taken as perfectly ordered, and any mixing of its elements on one kind of site, as in a solid solution, would usually lower the conductivity, and greatly if their masses differ widely.", "The conductivity is a mean over directions, for the perfect lattice as it is at 0 K, whether or not that survives to this temperature.", "The force constants were fitted to the forces in 36 randomly displaced supercells, with Born charges found by perturbation theory with PBEsol+U, on the crystal as relaxed in that, with a U of 3.9 eV on Mn.", "The strongest bonds set the cubic forces' share, which says little of a loosely held atom.", "The carriers' medians are weighted by the heat that each mode carries, and that of the free path needn't be the product of the other two. These medians follow whichever modes still carry the heat, so more scattering can raise them.", "Branches are counted from the lowest at each wavevector.", "The phonons' mesh has 325 wavevectors, and a listed mode's share of the heat is that of all its equivalent wavevectors together. The modes nearest Γ also stand for the longer waves that the mesh misses, so their shares, and those of the lowest frequencies, depend on the mesh.", "Tunnelling between branches is in the conductivity, and is left out of the shares of the heat and of the medians.", "An element's sites are numbered in the order in which the structure lists them.", "The heat capacity and the diffusivity too are the vibrations' alone.", "Wavevectors q are in the reciprocal axes of the conventional cell.", "The vibrations are calculated without spin–orbit coupling, which can shift them with such heavy atoms.", "The remaining notes are on the crystal's structure and ground state.", "Without a U, the gap in r²SCAN+rVV10 of a compound with moments on an open d shell can be several times too narrow.", "r²SCAN+rVV10 can choose the wrong magnetic order, or give one to a crystal that really has none."], "caution": "Some of these results are doubtful; see the notes after them.", "values": {"conductivity_W_per_m_K": 1.3, "conductivity_by_axis_W_per_m_K": {"a": null, "b": 2.2, "c": null}, "principal_conductivities_W_per_m_K": [null, null, 2.2], "isotopically_pure_conductivity_W_per_m_K": 1.3, "conductivity_in_100_nm_grains_W_per_m_K": 1.1, "frequency_below_which_heat_is_carried_in_100_nm_grains_cm-1": {"50%": 42, "90%": 151}, "percent_of_heat_by_the_lowest_three_branches_in_100_nm_grains": 48, "lattice_thermal_diffusivity_mm2_per_s": 0.85, "isochoric_heat_capacity_MJ_per_m3_K": 1.57, "heat_carriers": {"median_free_path_nm": 20, "median_speed_km_per_s": 1.6, "median_lifetime_ps": 11, "percent_of_heat_capacity_that_carries_half_the_heat": 0.85}, "frequency_below_which_heat_is_carried_cm-1": {"50%": 32, "90%": 116}, "percent_of_heat_by_frequency_cm-1": {"0 to 25": 40, "25 to 50": 28, "50 to 75": 14, "75 to 100": 5, "100 to 125": 3, "125 to 150": 1, "150 to 175": 1, "175 to 200": 1, "200 to 225": 1, "over 225": 5}, "percent_of_heat_by_branch": {"1": 21, "2": 21, "3": 18, "4": 3, "5": 3, "6": 2, "7 to 60": 32}, "modes_that_carry_the_most_heat": [{"branch": 1, "at": "q = (0, 0, 1/5)", "equivalent_wavevectors": 2, "frequency_cm-1": 10, "speed_km_per_s": 1.7, "lifetime_ps": 160, "percent_of_heat": 3.4}, {"branch": 3, "at": "q = (0, 0, 1/5)", "equivalent_wavevectors": 2, "frequency_cm-1": 22, "speed_km_per_s": 3.0, "lifetime_ps": 47, "percent_of_heat": 3.3}, {"branch": 3, "at": "q = (1/5, 0, 0)", "equivalent_wavevectors": 2, "frequency_cm-1": 23, "speed_km_per_s": 3.3, "lifetime_ps": 32, "percent_of_heat": 3.0}, {"branch": 2, "at": "q = (0, 1/13, 1/5)", "equivalent_wavevectors": 4, "frequency_cm-1": 21, "speed_km_per_s": 2.0, "lifetime_ps": 42, "percent_of_heat": 2.7}, {"branch": 2, "at": "q = (1/5, 0, −1/5)", "equivalent_wavevectors": 2, "frequency_cm-1": 14, "speed_km_per_s": 1.9, "lifetime_ps": 66, "percent_of_heat": 2.1}, {"branch": 3, "at": "q = (0, 1/13, 0)", "equivalent_wavevectors": 2, "frequency_cm-1": 27, "speed_km_per_s": 3.9, "lifetime_ps": 14, "percent_of_heat": 2.1}, {"branch": 2, "at": "q = (0, 0, 1/5)", "equivalent_wavevectors": 2, "frequency_cm-1": 13, "speed_km_per_s": 2.0, "lifetime_ps": 57, "percent_of_heat": 1.9}, {"branch": 3, "at": "q = (1/5, 0, −1/5)", "equivalent_wavevectors": 2, "frequency_cm-1": 20, "speed_km_per_s": 2.7, "lifetime_ps": 28, "percent_of_heat": 1.8}], "heat_capacity_weighted_anharmonic_linewidth_percent_of_frequency": 3.5, "cubic_forces_at_classical_thermal_displacements_percent_of_harmonic": 19, "four_phonon_percent_of_heat_carrying_phonons_scattering": 9, "tunnelling_percent_of_conductivity": 16}, "structure": {"cell": {"a": 11.212, "b": 3.866, "c": 12.37, "beta": 115.11}, "sites": [["Bi", "2e", 0.0992, 0.25, 0.3932], ["Mn", "2e", 0.608, 0.25, 0.8933], ["In", "2e", 0.2274, 0.25, 0.7696], ["In", "2e", 0.4603, 0.25, 0.3618], ["S", "2e", -0.0011, 0.25, 0.7709], ["S", "2e", 0.2973, 0.25, 0.1325], ["S", "2e", 0.4299, 0.25, 0.7087], ["S", "2e", 0.6534, 0.25, 0.5748], ["S", "2e", 0.6568, 0.25, 0.0903], ["S", "2e", 0.8666, 0.25, 0.4]], "relaxed_in": "r²SCAN+rVV10", "starting_structure": "a calculated one from the Open Quantum Materials Database"}, "ground_state": {"method": "r²SCAN+rVV10", "program": "dft", "energy_above_hull_meV_per_atom": 84, "magnetic_order": "antiferromagnetic"}, "notes_on_the_results": {"notes": ["The Born charges and ε∞ were averaged over the lattice's symmetry, which moved the charges by up to 19% of the largest one.", "The isotopes' scattering is by Tamura's formula, with each atom's density of modes from our own sum over 16,666 wavevectors, in place of phono3py's widths.", "The direction of the lowest principal value lies 20° from a.", "The lowest value by direction isn't settled, since much of it is tunnelling between modes, which this method overestimates across weakly bound layers or chains. So only the highest counts as a value.", "The forces are those of the antiferromagnetic state that was calculated, at 0 K. Its spins then have less symmetry than the crystal, so the fit averages the force constants over their domains, and misses the harmonic forces by 1.7%. Heat that the spins carry is left out, and so is their scattering of phonons. That scattering would lower the lattice's part, above all where the spins are disordered. In our test at 300 K, MnF₂, MnO and MnTe, and NiO and Fe₂O₃ with a U, came out at 0.7 to 1.4 times their measured conductivities, but Cr₂O₃ at 3.4 times.", "The mean conductivity may not be converged, since in the relaxation-time approximation it changes by 11% between a coarser mesh of phonons and this one.", "The conductivity would be 9% higher without four-phonon scattering, and 3% lower in the relaxation-time approximation.", "Our own correction for the longest sound waves, which phono3py's mesh samples poorly, gives 13% of the conductivity.", "The grains' walls are taken to scatter every phonon. The conductivity in grains includes 0.22 W/(m K) of tunnelling, which was calculated again with the walls' scattering added to the modes' widths.", "Tunnelling isn't calculated again for the mean values without four-phonon scattering and with one isotope of each element, but is held at 0.22 W/(m K).", "By the fitted force constants, the lowest optical mode at Γ is 35 cm⁻¹, moving the atoms mostly along b, with 93% of its kinetic energy on Bi; and the lowest mode of the waves that double the cell, at q = (0, 0, 1/2), is 15 cm⁻¹, moving the atoms mostly along a, with 40% of its kinetic energy on Bi, 35% on In (20% on In2 and 16% on In1) and 23% on S. Under 40 cm⁻¹ the fit can be off by tens of cm⁻¹, and can hide a weak instability. A mode can be low because its atoms are heavy, so these shares needn't show which atom is held most loosely.", "The fitted force constants give no imaginary phonon.", "Its harmonic spectrum, by frozen waves, leaves it unsettled whether any mode is imaginary.", "The remaining notes are on the crystal's structure and ground state.", "The crystal's relaxation moved far from the starting structure.", "The ground state's band edges weren't searched for again with spin–orbit coupling, so its gap with that may be too wide."]}, "run_times": {"this_property": ["Drawing of randomly displaced supercells: 3 s on 4 vCPUs (Intel Xeon).", "r²SCAN+rVV10 single point, 40 runs (spin-polarised): from 68 s (120 atoms, 4 k-points) to 12 min (200 atoms, 2×2×2 k-mesh) on 16 vCPUs, summing to 2.0 h.", "PBEsol+U single point, 3 runs (40 atoms, spin-polarised): from 26 s (12 k-points) to 1.8 min (64 k-points) on 16 vCPUs (Intel Xeon), summing to 2.9 min.", "PBEsol+U search for the lowest filling of the orbitals (40 atoms, 4 k-points, spin-polarised, light settings): 97 s on 4 vCPUs (Intel Xeon).", "PBEsol+U relaxation, 2 runs (40 atoms, spin-polarised): 37 s (45 k-points, 2 steps) and 2.1 min (24 k-points, 14 steps) on 16 vCPUs.", "PBEsol+U single point with band energies, 3 runs (40 atoms, 45 k-points, spin-polarised): from 67 s (bands at 15 k-points) to 2.4 min (bands at 118 k-points) on 16 vCPUs, summing to 5.2 min.", "PBEsol+U DFPT permittivity and Born charges with their ground state (40 atoms, 45 k-points, further k-points of its own for the field's response, spin-polarised): 13 min on 16 vCPUs (Intel Xeon).", "phono3py and FourPhonon, phonon Boltzmann transport with three-phonon scattering and randomly sampled four-phonon processes, after a fit of force constants to given forces (20 atoms, 325 three-phonon q-points): 9.4 min on 16 vCPUs (AMD EPYC).", "Together these used 41 vCPU-hours."]}}